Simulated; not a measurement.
{"formula": "Rb2CuBr4", "space_group": "P4/mmm", "property": "effective masses", "method": {"name": "r²SCAN+rVV10 without spin–orbit coupling or phonons, as the bare bands' conductivity masses, averaged over each edge's carriers at 300 K", "program": "The DFT code and BoltzTraP2 26.3.1"}, "notes": ["A carrier's mass is the harmonic mean over directions.", "The distance to the next band is the least at one k-point, among the states within 0.1 eV of the edge.", "The moments are held in their order, which a real crystal may have lost at 300 K. Another order, even of nearly the same energy, can halve or double a heavy mass.", "Values are capped at 50 mₑ. A heavier mass is only rough, and the interpolation's noise can make it far too light.", "The remaining notes are on the crystal's structure and ground state.", "Without a U, the gap in r²SCAN+rVV10 of a compound with moments on an open d shell can be several times too narrow.", "r²SCAN+rVV10 can choose the wrong magnetic order, or give one to a crystal that really has none."], "caution": "Some of these results are doubtful; see the notes after them.", "structure": {"cell": {"a": 7.549, "c": 4.425}, "sites": [["Rb", "2e", 0, 0.5, 0.5], ["Cu", "1a", 0, 0, 0], ["Br", "4j", 0.2275, 0.2275, 0]], "relaxed_in": "r²SCAN+rVV10", "starting_structure": "a calculated one, made by putting other elements into a structure from the Materials Project or the Crystallography Open Database and relaxing it with the learned potential PET-OMat"}, "values": {"electron_mass_mₑ": 14, "electron_masses_by_direction_mₑ": {"in the ab plane": 9.2, "along c": "over 50"}, "electron_density_of_states_mass_mₑ": 15, "effective_density_of_conduction_states_at_300_K_per_cm3": 1.5e+21, "distance_to_the_next_conduction_band_of_its_spin_eV": 2.47, "hole_mass_mₑ": 3.1, "hole_masses_by_direction_mₑ": {"in the ab plane": 2.1, "along c": "over 50"}, "hole_density_of_states_mass_mₑ": 6.6, "effective_density_of_valence_states_at_300_K_per_cm3": 4.3e+20, "distance_to_the_next_valence_band_of_its_spin_eV": 0.48}, "ground_state": {"method": "r²SCAN+rVV10", "program": "dft", "energy_above_hull_meV_per_atom": 25, "magnetic_order": "antiferromagnetic"}, "notes_on_the_results": {"notes": ["Electrons: 9.23 mₑ in the ab plane and 4400 along c, with a harmonic mean of 13.8. Their density-of-states mass, with all bands and valleys, is 15.4 mₑ. At the edge's own wavevector, the next band of its spin lies 3.61 eV higher. Among the states within 0.1 eV of the edge, that vertical distance falls to about 2.47 eV.", "Holes: 2.09 mₑ in the ab plane and 1900 along c, with a harmonic mean of 3.14. Their density-of-states mass, with all bands and valleys, is 6.61 mₑ. At the edge's own wavevector, the next band of its spin lies 0.77 eV lower. Among the states within 0.1 eV of the edge, that vertical distance falls to about 0.48 eV.", "The gap of these bands, 0.97 eV, is well under HSE06's, 2.22, but HSE06 can overstate the gaps of such compounds, so either may be the nearer.", "The magnetic cell is twice as large as the crystal's primitive cell. That folds the bands, so the next band can be the same one, brought from another wavevector.", "The remaining notes are on the crystal's structure and ground state.", "Another structure of this formula, one built by analogy in space group Cmce, lies 18 meV per atom below the crystal."], "on_the_method": {"known_error": "We have no test on magnets or on bands as narrow as its electrons' and holes', whose masses depend strongly on the functional, and whose real carriers often hop as small polarons."}}, "run_times": {"this_property": ["r²SCAN+rVV10 single point with band energies, 6 runs (14 atoms, 96 k-points, spin-polarised): from 8 s (bands at 1 k-point) to 64 s (bands at 320 k-points) on 16 vCPUs (AMD EPYC), summing to 3.2 min.", "BoltzTraP2, band interpolation and Boltzmann transport (14 atoms, 6 bands, 148 irreducible k-points): 4 s on 4 vCPUs (AMD EPYC).", "Together these used 51 vCPU-minutes."]}}